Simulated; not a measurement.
{"formula": "Ca2FeWO6", "space_group": "P-1", "property": "band gap", "method": {"name": "HSE06, without phonons or spin–orbit coupling, but for the values that name the coupling", "program": "dft", "known_error": "In our tests on 44 magnetic insulators of 3d metals, HSE06 missed the measured gap, mostly an edge of absorption, by 0.7 eV on average, and was usually too wide."}, "notes": ["Whether the gap is direct is judged in the zone of the magnetic cell, which is twice as large as the crystal's primitive cell and folds its bands.", "That is with the moments along c, and is only an estimate, since a magnet's band edges may be other states in the two methods.", "The remaining notes are on the crystal's structure and ground state.", "r²SCAN+U can choose the wrong magnetic order, or give one to a crystal that really has none."], "caution": "The crystal's structure or ground state is in some doubt; see the notes after the results.", "values": {"band_gap_eV": 1.99, "gap_type": "indirect", "least_direct_gap_eV": 2.06, "band_gap_with_spin_orbit_eV": 1.94, "sizes_of_the_largest_moments_within_atomic_spheres_μB": {"Fe": 3.43}}, "structure": {"cell": {"a": 5.491, "b": 5.453, "c": 5.533, "alpha": 119.15, "beta": 91.33, "gamma": 118.81}, "sites": [["Ca", "2i", 0.2521, 0.5001, 0.7314], ["Fe", "1a", 0, 0, 0], ["W", "1f", 0.5, 0, 0.5], ["O", "2i", 0.1971, 0.8873, 0.6701], ["O", "2i", 0.2727, 0.5373, 0.1648], ["O", "2i", 0.3178, 0.1176, 0.3125]], "relaxed_in": "r²SCAN+U (U = 2.5 eV on Fe and 3 eV on W)", "starting_structure": "a calculated one from the Alexandria database"}, "ground_state": {"method": "r²SCAN+U", "program": "dft", "energy_above_hull_meV_per_atom": 25, "band_gap_eV": 1.61, "band_gap_with_spin_orbit_eV": 1.55, "magnetic_order": "antiferromagnetic"}, "notes_on_the_results": {"notes": ["The gap with spin–orbit coupling is HSE06's, less the 0.05 eV that the coupling takes from the gap in r²SCAN+U on this structure.", "The remaining notes are on the crystal's structure and ground state.", "The crystal lies 25 meV per atom above another structure of this formula, one from the Materials Project in space group P2_1/c.", "The lowest calculated mixture of competing phases rests on the fitted energy of Fe, with which that metal's compounds are usually off by 0.1 eV for each of its atoms, and seldom by over 0.3. Alloys and other metal-rich compounds of Fe are left out in r²SCAN+U, and one of them might lower the mixture."]}, "run_times": {"this_property": ["HSE06 single point with band energies, 2 runs (20 atoms, 32 k-points, bands at 1 k-point, spin-polarised): 67 to 75 s each on 16 vCPUs (AMD EPYC).", "PBEsol+U single point, 2 runs (20 atoms, 12 k-points, spin-polarised): 10 to 15 s each on 4 vCPUs (AMD EPYC).", "PBEsol+U search for the lowest filling of the orbitals (20 atoms, 12 k-points, spin-polarised, light settings): 43 s on 4 vCPUs (AMD EPYC).", "Together these used 42 vCPU-minutes."]}}